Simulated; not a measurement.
{"material": "PtTeSe on MoSeS", "family": "stacked monolayers of transition-metal dichalcogenides", "design": {"first": "MoSeS", "second": "PtTeSe"}, "what": "The band offsets of one monolayer on another. The barrier for an electron is the second sheet's conduction edge less the first's, and for a hole the first's valence edge less the second's. Where a sheet's two faces are of different elements, the one named last faces the other sheet. A polar sheet's free structure may be given either way up. No sheet's stability was tested. Structures are Cartesian, in Å.", "method": "Each free sheet is relaxed in r²SCAN+rVV10 within its structure type, after a rough relaxation in PBEsol. Its band edges against the vacuum are HSE06's, with r²SCAN's shift by spin–orbit coupling. A slightly strained common cell, relaxed in r²SCAN+rVV10, adds the dipole that joining makes. It stands for a twisted or incommensurate stack, on which the spacing and binding depend. The sheets' mixing of states and screening of each other are left out, as are excitons, and an alloy is one ordered cell. All is in VASP, without spin polarisation.", "check_against_measurements": {"summary": "Five measured barriers for electrons, all between dichalcogenides of Mo, W or Pt, were missed by 0.07 eV on average, and the difference between two that share a sheet by 0.13 eV, against 0.29 for predicting no change. Three are differences of excitons' energies that neglect their binding, so are probably too small (Baranowski 2017, Catanzaro 2023, Zhao 2024), one is converted from a valence offset (Li 2021, with Goryca 2019's gaps), and the only one from tunnelling spectra was missed by 0.26 eV (Zhang 2025). No polar sheet, no sheet of Zr, Hf or Pd, and no gap or binding energy was checked.", "properties": {"barrier for electrons": {"bar": "missed, with only five measured junctions and four independent changes, where it asks for six of each (their error in a change was 0.13 eV, against 0.29 for predicting none)", "least_change_taken_as_resolved": "0.3 eV"}}, "failed": {"barrier for holes": "an error in a change of 1.12 eV, against a bar of 0.35 and 1.07 for predicting no change, mostly through three doubtful measurements among nine"}}, "caution": "Some of these results are doubtful; see the notes after them.", "first": {"name": "MoSeS", "formula": "MoSeS", "structure_type": "trigonal prisms, like MoS₂", "edges_against_the_facing_vacuum_eV": {"r2SCAN": {"valence": -6.197, "conduction": -4.538}, "HSE06": {"valence": -6.444, "conduction": -4.41}, "HSE06_with_spin_orbit_shift": {"valence": -6.354, "conduction": -4.416}}, "edges_in_this_cell's_zone": ["K", "K"], "gap_eV": 1.938, "least_direct_gap_eV": 1.938, "vacuum_rise_from_far_to_facing_side_eV": 0.748, "before_relaxing": {"symbols": ["S", "Mo", "Se"], "cell": [[3.1571, 0.0, 0.0], [-1.57855, 2.734129, 0.0], [0.0, 0.0, 17.374148]], "positions": [[-0.0, 1.822753, 7.0], [0.0, 0.0, 8.576602], [-0.0, 1.822753, 10.374148]]}, "relaxed": {"symbols": ["S", "Mo", "Se"], "cell": [[3.239897, 0.0, 0.0], [-1.619949, 2.805833, 0.0], [0.0, 0.0, 17.215508]], "positions": [[-0.0, 1.870555, 7.0], [-0.0, 0.0, 8.522285], [-0.0, 1.870555, 10.215508]]}}, "second": {"name": "PtTeSe", "formula": "PtTeSe", "structure_type": "octahedra, like CdI₂", "edges_against_the_facing_vacuum_eV": {"r2SCAN": {"valence": -5.848, "conduction": -4.722}, "HSE06": {"valence": -5.997, "conduction": -4.565}, "HSE06_with_spin_orbit_shift": {"valence": -5.727, "conduction": -4.596}}, "edges_in_this_cell's_zone": ["Γ", "0.82 Å⁻¹ from Γ"], "gap_eV": 1.131, "least_direct_gap_eV": 1.656, "vacuum_rise_from_far_to_facing_side_eV": 0.883, "before_relaxing": {"symbols": ["Se", "Pt", "Te"], "cell": [[3.6608, 0.0, 0.0], [-1.8304, 3.170346, 0.0], [0.0, 0.0, 17.188142]], "positions": [[-0.0, 2.113564, 7.0], [0.0, 0.0, 8.444454], [1.8304, 1.056782, 10.188142]]}, "relaxed": {"symbols": ["Se", "Pt", "Te"], "cell": [[3.832608, 0.0, 0.0], [-1.916304, 3.319136, 0.0], [0.0, 0.0, 16.727501]], "positions": [[-0.0, 2.212757, 7.0], [-0.0, 0.0, 8.309944], [1.916304, 1.106379, 9.727501]]}}, "alignment": "type I, with both carriers lowest in PtTeSe", "barriers_from_first_into_second_eV": {"electron": -0.182, "hole": -0.624}, "stack": {"principal_strains": [[0.0123, 0.0123], [-0.0119, -0.0119]], "spacing_A": 3.344, "rigid_binding_meV_per_A2": 16.27, "rise_of_second_sheet_by_the_dipole_eV": -0.002, "before_relaxing": {"symbols": ["S", "Mo", "Se", "S", "Mo", "Se", "S", "Mo", "Se", "S", "Mo", "Se", "Se", "Pt", "Te", "Se", "Pt", "Te", "Se", "Pt", "Te"], "cell": [[6.559512, 0.0, 0.0], [-3.279756, 5.680704, 0.0], [0.0, 0.0, 23.282009]], "positions": [[0.0, 1.893568, 10.215508], [0.0, 0.0, 8.693223], [0.0, 1.893568, 7.0], [-1.639878, 4.733919, 10.215508], [-1.639878, 2.840352, 8.693223], [-1.639878, 4.733919, 7.0], [3.279756, 1.893568, 10.215508], [3.279756, 0.0, 8.693223], [3.279756, 1.893568, 7.0], [1.639878, 4.733919, 10.215508], [1.639878, 2.840352, 8.693223], [1.639878, 4.733919, 7.0], [1.403252, 2.063568, 13.554508], [0.31, 3.957136, 14.864452], [-0.783252, 2.063568, 16.282009], [4.683008, 0.17, 13.554508], [3.589756, 2.063568, 14.864452], [2.496504, 0.17, 16.282009], [-1.876504, 3.957136, 13.554508], [0.31, 0.17, 14.864452], [2.496504, 3.957135, 16.282009]]}, "relaxed": {"symbols": ["S", "Mo", "Se", "S", "Mo", "Se", "S", "Mo", "Se", "S", "Mo", "Se", "Se", "Pt", "Te", "Se", "Pt", "Te", "Se", "Pt", "Te"], "cell": [[6.559512, 0.0, 0.0], [-3.279756, 5.680704, 0.0], [0.0, 0.0, 23.307755]], "positions": [[-0.004116, 1.893928, 10.191048], [-0.000775, 0.000382, 8.679294], [-0.000361, 1.893486, 7.001003], [-1.63752, 4.73975, 10.181347], [-1.640114, 2.841458, 8.67987], [-1.639685, 4.73441, 7.0], [3.281089, 1.89429, 10.194819], [3.281537, 0.000899, 8.679078], [3.280143, 1.89366, 7.001362], [1.640841, 4.727321, 10.187011], [1.639721, 2.838405, 8.679794], [1.640143, 4.733511, 7.000556], [1.409701, 2.064295, 13.529205], [0.309667, 3.956635, 14.858852], [-0.781577, 2.063536, 16.30646], [4.680594, 0.178121, 13.53133], [3.588906, 2.06321, 14.865539], [2.494595, 0.167549, 16.307755], [-1.87882, 3.948079, 13.535842], [0.30949, 0.170524, 14.857362], [2.495075, 3.95931, 16.307285]]}}, "notes_on_the_results": {"warnings": ["One barrier is too near zero for this method to settle the type of alignment."]}, "run_times": ["r²SCAN+rVV10 relaxation of a free sheet in VASP, on 10×10 k-points (3 atoms): 259 s on 16 vCPUs (AMD EPYC).", "r²SCAN and HSE06 bands of a free sheet in VASP, on 18×18 k-points (3 atoms): 279 s on 16 vCPUs (Intel Xeon).", "r²SCAN bands of a free sheet with spin–orbit coupling in VASP, on 36×36 k-points (3 atoms): 435 s on 16 vCPUs (Intel Xeon).", "r²SCAN+rVV10 relaxation of a free sheet in VASP, on 8×8 k-points (3 atoms): 278 s on 16 vCPUs (AMD EPYC).", "r²SCAN and HSE06 bands of a free sheet in VASP, on 12×12 k-points (3 atoms): 87 s on 16 vCPUs (Intel Xeon).", "r²SCAN bands of a free sheet with spin–orbit coupling in VASP, on 24×24 k-points (3 atoms): 518 s on 16 vCPUs (AMD EPYC).", "r²SCAN+rVV10 search for the stack's spacing in VASP, on 4×4 k-points (21 atoms): 467 s on 16 vCPUs (Intel Xeon).", "r²SCAN+rVV10 relaxation of the stack in VASP, on 4×4 k-points (21 atoms): 491 s on 16 vCPUs (AMD EPYC).", "r²SCAN+rVV10 energy and dipole of the stack in VASP, on 4×4 k-points (21 atoms): 221 s on 16 vCPUs (Intel Xeon).", "r²SCAN+rVV10 energy and dipole of the stack's lower sheet in VASP, on 4×4 k-points (12 atoms): 255 s on 16 vCPUs (AMD EPYC).", "r²SCAN+rVV10 energy and dipole of the stack's upper sheet in VASP, on 4×4 k-points (9 atoms): 136 s on 16 vCPUs (AMD EPYC)."]}